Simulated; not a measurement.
{"material": "amorphous Al₀.₇B₀.₃O₁.₂₉N₀.₁₄ on GaN", "family": "amorphous insulators on GaN and silicon carbide", "design": {"channel": "GaN", "host": "Al", "guest": "B", "share": 0.3, "nitrogen": 0.1}, "what": "band alignment of amorphous Al₀.₇B₀.₃O₁.₂₉N₀.₁₄ on GaN(0001)", "method": "The line-up is the mean of 10 stacks in r²SCAN, and the insulator's edges are the median of 6 vibrating cells in dielectric-dependent PBE0. All were quenched with the learned potential PET-MAD. The channel's edges are HSE06's, with spin–orbit coupling. The code is our DFT code, but for the channel's lattice and spin–orbit shift and the permittivity, which are VASP's. The interfaces are abrupt, with no interlayer. A stack has a gap if r²SCAN gives it over 0.3 eV at its one k-point. The others are averaged in, and the barriers are unsound if they are the majority. The optical permittivity is from r²SCAN in VASP.", "check_against_measurements": {"summary": "Barriers for holes were compared with 18 photoemission values from three groups, mostly of simple oxides on GaN. A change of insulator within one group's values was 0.63 eV off, against 1.03 eV for predicting no change, but among the metal oxides alone it was hardly better than predicting no change. Barriers for electrons failed the same check (1.6 eV off, no better than no change), and oxynitrides, the interface's own dipole and the other properties are unchecked.", "properties": {"barrier for holes": {"bar": "missed, with an error in a change of 0.63 eV, where 0.5 was allowed and predicting no change gives 1.03", "least_change_taken_as_resolved": "0.65 eV"}}, "failed": {"barrier for electrons": "an error in a change of 1.63 eV, against a bar of 0.50 and 1.60 for predicting no change"}}, "known_limit": "Against 12 measured cases on GaN and SiC, ten of this method's conduction edges were within about 0.8 eV, as often high as low. MgO's was about 3 eV too low, and that of an oxide of Al and Ti 1.5 eV too high. So a change in the barrier for electrons between insulators was no better than predicting none.", "caveats": ["By our own rule, a cell is partly crystallised if its cations' strongest Bragg peak is over half a perfect crystal's. Glassy ones have 0.15 to 0.4 of it, and some lie between.", "The hybrid's gaps of these glasses can miss those of real films by about 2 eV either way. Silica's is 9.9 eV against a measured 8.9 (Afanas'ev and Stesmans, 2000), and MgO's barriers on GaN are 2.3 eV for holes and 0.1 for electrons, against a measured 1.2 and 2.8 (Supardan and colleagues, 2019)."], "against_photoemission": "This very pair wasn't compared. In the check's Al₂O₃ on GaN, the insulator's conduction edge over the channel's valence edge is 0.13 eV above the median of 3 series of measurements (whose values span 0.8 eV), and the barrier for holes is within 0.1 eV of the median of 2 series of measurements (whose values span 0.8 eV). Nitrogen moves the valence edge, and this design may miss by another amount.", "percent_of_stacks_with_a_gap": 90.0, "channel_gap_ev": 3.154, "values": {"electron_barrier_ev": 3.254, "hole_barrier_ev": 0.914, "insulator_gap_ev": 7.322, "density_g_cm3": 2.446, "optical_permittivity": 2.492}, "standard_errors_of_sampling": {"electron_barrier_ev": 0.097, "hole_barrier_ev": 0.135, "insulator_gap_ev": 0.128, "density_g_cm3": 0.016, "optical_permittivity": 0.016}, "partly_crystallised_but_counted_with_the_rest": {"stacks": "0 of 10", "cells_of_the_glass": "0 of 6"}, "definitions": "The barrier for holes is the channel's valence edge less the insulator's, and that for electrons is the insulator's conduction edge less the channel's. By our own rule, the glass's valence edge passes over one filled level for every 20 anions, which in oxides usually puts it 0.2 to 0.7 eV under the highest, and with nitrogen can put it further. Its conduction edge passes over up to as many empty levels that are spread over fewer than ten atoms.", "run_times": ["r²SCAN and HSE06 on the channel's crystal in our DFT code (4 atoms): 11 s on 16 vCPUs (Intel Xeon).", "melt, quench and vibrations of the glass with PET-MAD, 6 runs (129 atoms): 2,394 to 2,671 s each on 4 vCPUs (AMD EPYC).", "r²SCAN relaxation of the glass in our DFT code, 6 runs (129 atoms): 239 to 489 s each on 16 vCPUs (Intel Xeon).", "levels of the glass in our DFT code, once with HSE06 and twice with dielectric-dependent PBE0, 6 runs (129 atoms): 213 to 372 s each on 16 vCPUs (Intel Xeon).", "melt and quench of the insulator on the channel with PET-MAD, 10 runs (315 atoms): 773 to 2,703 s each on 16 vCPUs (AMD EPYC, Intel Xeon).", "r²SCAN relaxation of the stack in our DFT code, 10 runs (405 atoms): 386 to 675 s each on 16 vCPUs (AMD EPYC, Intel Xeon)."]}